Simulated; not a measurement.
{"formula": "C16H20MnN8O6", "space_group": "P-1", "property": "band gap", "method": {"name": "HSE06, without phonons or spin–orbit coupling", "program": "dft", "known_error": "In our tests on eight chalcogenides of divalent manganese, HSE06 missed the measured gap by 0.3 eV on average, and was about 1 eV too narrow in the one oxide."}, "notes": ["The least direct gap is taken within one spin.", "HSE06's band edges were sought on its k-mesh, at points where the ground state's bands lie at or near their edges, and where its own levels pointed to a narrower gap. So a place that symmetry doesn't fix is usually taken from those bands, and is only rough.", "Coordinates of k are in the reciprocal axes of the conventional cell.", "The remaining notes are on the crystal's structure and ground state.", "r²SCAN makes azides too stable beside N₂. So an azide can seem stable though the real one would release energy by giving off N₂.", "r²SCAN+rVV10 can choose the wrong magnetic order, or give one to a crystal that really has none."], "caution": "The crystal's structure or ground state is in some doubt; see the notes after the results.", "structure": {"cell": {"a": 5.255, "b": 9.573, "c": 10.326, "alpha": 68.46, "beta": 74.71, "gamma": 79.72}, "sites": [["Mn", "1a", 0, 0, 0], ["C", "2i", 0.0482, 0.6378, 0.8097], ["C", "2i", 0.122, 0.5122, 0.9386], ["C", "2i", 0.1455, 0.1046, 0.673], ["C", "2i", 0.3065, 0.6542, 0.5706], ["C", "2i", 0.3332, 0.1907, 0.5409], ["C", "2i", 0.3588, 0.1656, 0.413], ["C", "2i", 0.4413, 0.7733, 0.7009], ["C", "2i", 0.5001, 0.7154, 0.4529], ["O", "2i", 0.0527, 0.9379, 0.342], ["O", "2i", 0.2177, 0.0773, 0.7884], ["O", "2i", 0.2582, 0.0946, 0.0741], ["N", "2i", 0.2042, 0.5982, 0.273], ["N", "2i", 0.2299, 0.6915, 0.1612], ["N", "2i", 0.2552, 0.7864, 0.0463], ["N", "2i", 0.2758, 0.6871, 0.6903], ["H", "2i", 0.0424, 0.2633, 0.1606], ["H", "2i", 0.0894, 0.3994, 0.2306], ["H", "2i", 0.192, 0.4079, 0.9143], ["H", "2i", 0.1655, 0.5835, 0.572], ["H", "2i", 0.2435, 0.0309, 0.175], ["H", "2i", 0.2307, 0.0932, 0.4051], ["H", "2i", 0.2818, 0.5436, 0.9695], ["H", "2i", 0.4393, 0.1245, 0.0304], ["H", "2i", 0.3998, 0.793, 0.8017], ["H", "2i", 0.5113, 0.695, 0.3552]], "relaxed_in": "r²SCAN+rVV10", "starting_structure": "a measured one from the Crystallography Open Database"}, "values": {"band_gap_eV": 1.84, "gap_type": "between opposite spins", "valence_top_at": "zone-boundary point k = (0, 0.5, 0)", "conduction_bottom_at": "zone-boundary point k = (0.5, 0.5, 0)", "least_direct_gap_eV": 1.89, "least_direct_gap_at": "near k = (0.41, 0.53, 0.23)"}, "ground_state": {"method": "r²SCAN+rVV10", "program": "dft", "energy_above_hull_meV_per_atom": 247, "band_gap_eV": 0.66, "magnetic_order": "ferromagnetic", "kind_of_order_is_decided_in_this_method": false}, "notes_on_the_results": {"notes": ["The valence top is in the majority spin, and the conduction bottom in the other.", "The remaining notes are on the crystal's structure and ground state.", "Its volume ends 6% smaller than in the measured structure from which it began. The calculation leaves out thermal and zero-point expansion.", "The magnetic order is undecided, since the lowest states are too close to rank with confidence."]}, "run_times": {"this_property": ["HSE06 single point with band energies (51 atoms, 16 k-points, bands at 7 k-points, spin-polarised): 99 s on 16 vCPUs (AMD EPYC)."]}}